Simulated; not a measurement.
{"material": "LaAl₀.₂₅Sc₀.₇₅O₃/K₀.₅Ag₀.₅TaO₃ on LaAl₀.₂₅Sc₀.₇₅O₃(001)", "family": "junctions of perovskite oxides", "design": {"substrate": "LaAl0.25Sc0.75O3", "face": "001", "first": "LaAl0.25Sc0.75O3", "second": "K0.5Ag0.5TaO3"}, "junction": "LaAl₀.₂₅Sc₀.₇₅O₃/K₀.₅Ag₀.₅TaO₃ on LaAl₀.₂₅Sc₀.₇₅O₃(001)", "structure": "perovskite", "substrate": "LaAl₀.₂₅Sc₀.₇₅O₃", "face": "(001)", "method": {"program": "dft", "version": "0.2.0 for most permittivities and relaxations of superlattices", "settings": "PAW at 520 eV. Each layer is relaxed in r²SCAN as a strained bulk crystal. Its band edges are those of a dielectric-dependent hybrid, which is PBE0 with its share of exact exchange set once to the inverse of the layer's electronic permittivity in r²SCAN. r²SCAN adds the shifts from a finer k-mesh and from spin–orbit coupling. The potentials at the atoms of an r²SCAN superlattice line up the two layers, whose middles are held while the interfaces relax, and the barriers are the mean of its two interfaces'."}, "check_against_measurements": {"summary": "The barrier for holes was compared with five measured junctions (Schafranek et al., 2011; Treske et al., 2015; Baniecki et al., 2017; Kim et al., 2019; Hoffmann et al., 2026), which are too few for a verdict. Two of the five are photoemission values that their authors think 0.3 and 0.4 eV too small, and two more junctions were left out since laboratories disagree. Its mean error was 0.58 eV in a value, more than the measured values' mean size of 0.34 eV, and 0.43 eV in a change between two junctions, which beats predicting no change (0.73 eV) only through one of the five. Two barriers calculated as 1.1 eV were measured as 0.16 and 0.30 eV, and one calculated as −0.54 eV as 0.15 eV. HSE06, which hadn't been chosen beforehand, did better on the same five, with 0.37 eV in a value and 0.16 eV in a change. The barrier for electrons did worse than predicting no change, with a mean error of 1.2 eV on six junctions, whose values were derived from valence offsets and gaps, or from tunnelling fits that their authors call underestimates (Kim et al., 2017 and 2019; Cho et al., 2021). Alloys and the gaps are unchecked.", "properties": {"barrier for holes": {"bar": "missed, with too few cases, an error in a change of 0.43 eV, against a bar of 0.35 and 0.73 for predicting no change, and an error in a value of 0.58 eV, against a bar of 0.17", "least_change_taken_as_resolved": "0.75 eV"}}, "failed": {"barrier for electrons": "an error in a change of 0.83 eV, against a bar of 0.13 and 0.27 for predicting no change"}}, "warnings": "An alloy is one small ordered cell, the interfaces are undoped, and the atoms don't vibrate. Whether a layer could be grown, or would relax its strain, separate or take another structure, is untested. Each bulk layer keeps a centre of inversion, so a ferroelectric is calculated unpolarised. The superlattice's free planes can polarise. In five junctions with a titanate, barring their moves in the plane changed the r²SCAN line-up by up to 0.05 eV. Relaxed in the DFT code's r²SCAN, eleven alloys' lattice constants lay from 0.1% below to 0.8% above the interpolated ones, so an alloy's strains can be out by that much. Two B cations in equal amounts are in rock-salt order, whose gap may be far from a random alloy's. The layers share an AO plane at one interface and a BO₂ plane at the other, and the barriers are the mean of the two. Those planes leave no charge even where the cations' valences differ, so any electron gas is left out.", "definitions": "The barrier for electrons is the second layer's conduction edge less the first's, and that for holes is the first's valence edge less the second's. Of the four methods, the last is the result, and the only one that the check against measurements speaks of. The substrate only sets the lattice in the plane. Strain is positive under tension, against a lattice that in an alloy is interpolated linearly between calculated ones.", "barriers_from_the_first_layer_into_the_second_eV": {"r²SCAN": {"electrons": -1.918, "holes": -0.066}, "HSE06": {"electrons": -2.257, "holes": -0.08}, "dielectric-dependent hybrid": {"electrons": -2.299, "holes": -0.254}, "that hybrid with spin–orbit coupling": {"electrons": -2.452, "holes": -0.255}}, "calculated_alignment": "straddling (type I)", "layers": [{"material": "LaAl₀.₂₅Sc₀.₇₅O₃", "is_an_ordered_model_of_an_alloy": true, "strains_along_the_cell_vectors_in_the_plane_percent": [0.0, 0.0], "principal_strains_in_the_plane_percent": [0.0, 0.0], "strain_along_the_growth_percent": 0.23, "mean_bonds_A": {"Al–O": 1.954, "Sc–O": 2.088}, "mean_B_O_B_angles_degrees": {"in the plane": 152.9, "across the plane": 152.3}, "electronic_permittivity_r2scan": 4.59, "share_of_exact_exchange": 0.218, "orbitals_of_the_edges_r2scan": {"valence": {"O 2p": 0.973, "La 5p": 0.009, "La 5d": 0.009}, "conduction": {"O 2p": 0.034, "Sc 3d": 0.549, "La 5d": 0.137, "La 4f": 0.278}}, "gap_eV": {"r²SCAN": 4.541, "HSE06": 5.86, "dielectric-dependent hybrid": 6.285, "that hybrid with spin–orbit coupling": 6.285}, "structure_before_relaxing_A": {"symbols": ["O", "O", "O", "O", "O", "O", "O", "O", "O", "O", "O", "O", "Al", "Sc", "Sc", "Sc", "La", "La", "La", "La"], "cell": [[5.64, 0.0, 0.0], [0.0, 5.64, 0.0], [0.0, 0.0, 7.977]], "positions": [[1.269, 1.551, -0.199404], [4.089, 1.269, 0.199404], [1.551, 4.371, -0.199404], [4.371, 4.089, 0.199404], [0.28203, 0.0, 1.99425], [2.53797, 2.82, 1.99425], [1.269, 1.551, 4.187904], [4.089, 1.269, 3.789096], [1.551, 4.371, 4.187904], [4.371, 4.089, 3.789096], [-0.28203, 0.0, 5.98275], [3.10203, 2.82, 5.98275], [0.0, 0.0, 0.0], [2.82, 2.82, 0.0], [0.0, 0.0, 3.9885], [2.82, 2.82, 3.9885], [2.82, 0.0, 1.99425], [0.0, 2.82, 1.99425], [2.82, 0.0, 5.98275], [0.0, 2.82, 5.98275]]}, "structure_after_relaxing_A": {"symbols": ["O", "O", "O", "O", "O", "O", "O", "O", "O", "O", "O", "O", "Al", "Sc", "Sc", "Sc", "La", "La", "La", "La"], "cell": [[5.64, 0.0, 0.0], [0.0, 5.64, 0.0], [0.018824, 0.005232, 7.995692]], "positions": [[1.213086, 1.517707, 7.656322], [4.145431, 1.196896, 0.34441], [1.513392, 4.448336, 7.651282], [4.445738, 4.127525, 0.33937], [0.472968, 0.108591, 1.899562], [2.336856, 2.951239, 1.987768], [1.129073, 1.701885, 4.362099], [3.953191, 1.118652, 3.612327], [1.705633, 4.526579, 4.383365], [4.529751, 3.943347, 3.633592], [5.185856, -0.103359, 6.096129], [3.321968, 2.693993, 6.007923], [0.0, 0.0, -0.0], [2.82, 2.82, -0.0], [0.009412, 0.002616, 3.997846], [2.829412, 2.822616, 3.997846], [2.864628, -0.172461, 1.95021], [-0.032105, 2.62513, 1.949117], [2.794196, 0.177693, 6.045481], [0.050929, 3.020101, 6.046574]]}}, {"material": "K₀.₅Ag₀.₅TaO₃", "is_an_ordered_model_of_an_alloy": true, "strains_along_the_cell_vectors_in_the_plane_percent": [0.75, 0.75], "principal_strains_in_the_plane_percent": [0.75, 0.75], "strain_along_the_growth_percent": 0.23, "mean_bonds_A": {"Ta–O": 1.991}, "mean_B_O_B_angles_degrees": {"in the plane": 179.9, "across the plane": 180.0}, "electronic_permittivity_r2scan": 5.32, "share_of_exact_exchange": 0.188, "orbitals_of_the_edges_r2scan": {"valence": {"O 2p": 0.831, "Ag 4d": 0.167}, "conduction": {"Ta 5d": 0.98, "Ag 4d": 0.019}}, "gap_eV": {"r²SCAN": 2.557, "HSE06": 3.524, "dielectric-dependent hybrid": 3.732, "that hybrid with spin–orbit coupling": 3.577}, "structure_before_relaxing_A": {"symbols": ["O", "O", "O", "O", "O", "O", "O", "O", "O", "O", "O", "O", "Ta", "Ta", "Ta", "Ta", "K", "Ag", "K", "Ag"], "cell": [[5.64, 0.0, 0.0], [0.0, 5.64, 0.0], [0.0, 0.0, 7.881573]], "positions": [[1.269, 1.551, -0.197034], [4.089, 1.269, 0.197034], [1.551, 4.371, -0.197034], [4.371, 4.089, 0.197034], [0.282008, 0.0, 1.970393], [2.537992, 2.82, 1.970393], [1.269, 1.551, 4.13782], [4.089, 1.269, 3.743753], [1.551, 4.371, 4.13782], [4.371, 4.089, 3.743753], [-0.282008, 0.0, 5.91118], [3.102008, 2.82, 5.91118], [0.0, 0.0, 0.0], [2.82, 2.82, 0.0], [0.0, 0.0, 3.940787], [2.82, 2.82, 3.940787], [2.82, 0.0, 1.970393], [0.0, 2.82, 1.970393], [2.82, 0.0, 5.91118], [0.0, 2.82, 5.91118]]}, "structure_after_relaxing_A": {"symbols": ["O", "O", "O", "O", "O", "O", "O", "O", "O", "O", "O", "O", "Ta", "Ta", "Ta", "Ta", "K", "Ag", "K", "Ag"], "cell": [[5.64, 0.0, 0.0], [0.0, 5.64, 0.0], [0.0, 0.0, 7.935376]], "positions": [[1.410956, 1.409042, 7.934713], [4.229546, 1.409544, 0.000395], [1.410454, 4.230456, 7.934981], [4.229044, 4.230958, 0.000663], [0.000608, 0.000225, 1.983844], [2.819091, 2.81986, 1.983844], [1.410956, 1.409042, 3.968351], [4.229546, 1.409544, 3.967293], [1.410454, 4.230456, 3.968083], [4.229044, 4.230958, 3.967025], [5.639392, -0.000225, 5.951532], [2.820909, 2.82014, 5.951532], [-0.0, -0.0, -0.0], [2.82, 2.82, -0.0], [-0.0, -0.0, 3.967688], [2.82, 2.82, 3.967688], [2.819972, 1.3e-05, 1.983844], [-3.6e-05, 2.820104, 1.983844], [2.820028, -1.3e-05, 5.951532], [3.6e-05, 2.819896, 5.951532]]}}], "superlattice": {"thicknesses_A": {"K₀.₅Ag₀.₅TaO₃": 21.8, "LaAl₀.₂₅Sc₀.₇₅O₃": 26.0}, "atoms_held": [1, 3, 6, 8, 11, 14, 17, 20, 23, 26, 29, 31, 34, 36, 39, 42, 45, 48, 51, 53, 56, 59, 63, 66, 70, 73, 76, 79, 82, 85, 89, 92, 95, 98, 102, 105, 108, 111, 115, 118], "structure_before_relaxing_A": {"symbols": ["O", "O", "O", "O", "O", "O", "O", "O", "O", "O", "O", "O", "O", "O", "O", "O", "O", "O", "O", "O", "O", "O", "O", "O", "O", "O", "O", "O", "O", "O", "O", "O", "O", "Ta", "Ta", "Ta", "Ta", "Ta", "Ta", "Ta", "Ta", "Ta", "Ta", "Ta", "K", "K", "K", "Ag", "Ag", "Ag", "K", "K", "Ag", "Ag", "Ag", "O", "O", "O", "O", "O", "O", "O", "O", "O", "O", "O", "O", "O", "O", "O", "O", "O", "O", "O", "O", "O", "O", "O", "O", "O", "O", "O", "O", "O", "O", "O", "O", "O", "O", "O", "O", "O", "O", "O", "Al", "Al", "Al", "Sc", "Sc", "Sc", "Sc", "Sc", "Sc", "Sc", "Sc", "Sc", "Sc", "La", "La", "La", "La", "La", "La", "La", "La", "La", "La", "La", "La", "La"], "cell": [[5.64, 0.0, 0.0], [0.0, 5.64, 0.0], [0.061178, 0.017004, 47.808283]], "positions": [[1.472134, 1.426046, 47.80762], [1.410956, 1.409042, 7.934713], [1.410956, 1.409042, 15.870089], [4.229546, 1.409544, 7.935771], [4.229546, 1.409544, 15.871147], [1.471632, 4.24746, 47.807888], [1.410454, 4.230456, 7.934981], [1.410454, 4.230456, 15.870357], [4.229044, 4.230958, 7.936039], [4.229044, 4.230958, 15.871415], [5.640608, 5.640225, 1.983844], [5.640608, 5.640225, 9.91922], [5.640608, 5.640225, 17.854596], [2.819091, 2.81986, 1.983844], [2.819091, 2.81986, 9.91922], [2.819091, 2.81986, 17.854596], [1.410956, 1.409042, 3.968351], [1.410956, 1.409042, 11.903727], [1.410956, 1.409042, 19.839103], [4.229546, 1.409544, 3.967293], [4.229546, 1.409544, 11.902669], [4.229546, 1.409544, 19.838045], [1.410454, 4.230456, 3.968083], [1.410454, 4.230456, 11.903459], [1.410454, 4.230456, 19.838835], [4.229044, 4.230958, 3.967025], [4.229044, 4.230958, 11.902401], [4.229044, 4.230958, 19.837777], [5.639392, 5.639775, 5.951532], [5.639392, 5.639775, 13.886908], [2.820909, 2.82014, 5.951532], [2.820909, 2.82014, 13.886908], [2.820909, 2.82014, 21.822284], [-0.0, -0.0, 0.0], [5.64, 5.64, 7.935376], [5.64, 5.64, 15.870752], [2.82, 2.82, 7.935376], [2.82, 2.82, 15.870752], [5.64, 5.64, 3.967688], [5.64, 5.64, 11.903064], [5.64, 5.64, 19.83844], [2.82, 2.82, 3.967688], [2.82, 2.82, 11.903064], [2.82, 2.82, 19.83844], [2.819972, 5.640013, 1.983844], [2.819972, 5.640013, 9.91922], [2.819972, 5.640013, 17.854596], [5.639964, 2.820104, 1.983844], [5.639964, 2.820104, 9.91922], [5.639964, 2.820104, 17.854596], [2.820028, 5.639987, 5.951532], [2.820028, 5.639987, 13.886908], [5.640036, 2.819896, 5.951532], [5.640036, 2.819896, 13.886908], [5.640036, 2.819896, 21.822284], [1.198968, 1.513783, 23.481837], [1.217792, 1.519015, 31.477529], [1.236616, 1.524247, 39.473221], [4.150137, 1.198204, 24.165617], [4.168961, 1.203436, 32.161309], [4.187785, 1.208668, 40.157001], [4.145431, 1.196896, 0.34441], [1.499274, 4.444412, 23.476797], [1.518098, 4.449644, 31.472489], [1.536922, 4.454876, 39.468181], [4.450444, 4.128833, 24.160577], [4.469268, 4.134065, 32.156269], [4.488092, 4.139297, 40.151961], [4.445738, 4.127525, 0.33937], [0.477674, 0.109899, 25.720769], [0.496498, 0.115131, 33.716461], [0.515322, 0.120363, 41.712153], [2.341562, 2.952547, 25.808975], [2.360386, 2.957779, 33.804667], [2.37921, 2.963011, 41.800359], [1.133779, 1.703193, 28.183306], [1.152603, 1.708425, 36.178998], [1.171427, 1.713657, 44.17469], [3.957897, 1.11996, 27.433534], [3.976721, 1.125192, 35.429226], [3.995545, 1.130424, 43.424918], [1.710339, 4.527887, 28.204572], [1.729163, 4.533119, 36.200264], [1.747987, 4.538351, 44.195956], [4.534457, 3.944655, 27.454799], [4.553281, 3.949887, 35.450491], [4.572105, 3.955119, 43.446183], [5.171738, 5.532717, 21.921644], [5.190562, 5.537949, 29.917336], [5.209386, 5.543181, 37.913028], [5.22821, 5.548413, 45.90872], [3.326674, 2.695301, 29.82913], [3.345498, 2.700533, 37.824822], [3.364322, 2.705765, 45.820514], [5.644706, 5.641308, 23.821207], [5.66353, 5.64654, 31.816899], [5.682354, 5.651772, 39.812591], [2.824706, 2.821308, 23.821207], [2.84353, 2.82654, 31.816899], [2.862354, 2.831772, 39.812591], [2.82, 2.82, 0.0], [5.654118, 5.643924, 27.819053], [5.672942, 5.649156, 35.814745], [5.691766, 5.654388, 43.810437], [2.834118, 2.823924, 27.819053], [2.852942, 2.829156, 35.814745], [2.871766, 2.834388, 43.810437], [2.869334, 5.468847, 25.771417], [2.888158, 5.474079, 33.767109], [2.906982, 5.479311, 41.762801], [5.612601, 2.626438, 25.770324], [5.631425, 2.63167, 33.766016], [5.650249, 2.636902, 41.761708], [2.780078, 0.173769, 21.870996], [2.798902, 0.179001, 29.866688], [2.817726, 0.184233, 37.86238], [2.83655, 0.189465, 45.858072], [0.055635, 3.021409, 29.867781], [0.074459, 3.026641, 37.863473], [0.093283, 3.031873, 45.859165]]}, "structure_after_relaxing_A": {"symbols": ["O", "O", "O", "O", "O", "O", "O", "O", "O", "O", "O", "O", "O", "O", "O", "O", "O", "O", "O", "O", "O", "O", "O", "O", "O", "O", "O", "O", "O", "O", "O", "O", "O", "Ta", "Ta", "Ta", "Ta", "Ta", "Ta", "Ta", "Ta", "Ta", "Ta", "Ta", "K", "K", "K", "Ag", "Ag", "Ag", "K", "K", "Ag", "Ag", "Ag", "O", "O", "O", "O", "O", "O", "O", "O", "O", "O", "O", "O", "O", "O", "O", "O", "O", "O", "O", "O", "O", "O", "O", "O", "O", "O", "O", "O", "O", "O", "O", "O", "O", "O", "O", "O", "O", "O", "O", "Al", "Al", "Al", "Sc", "Sc", "Sc", "Sc", "Sc", "Sc", "Sc", "Sc", "Sc", "Sc", "La", "La", "La", "La", "La", "La", "La", "La", "La", "La", "La", "La", "La"], "cell": [[5.64, 0.0, 0.0], [0.0, 5.64, 0.0], [0.061178, 0.017004, 47.808283]], "positions": [[1.315098, 1.483702, 47.371531], [1.410956, 1.409042, 7.934713], [1.393817, 1.419345, 15.802155], [4.229546, 1.409544, 7.935771], [4.207827, 1.403919, 15.900742], [1.60274, 4.436022, 47.395985], [1.410454, 4.230456, 7.934981], [1.405024, 4.237266, 15.85792], [4.229044, 4.230958, 7.936039], [4.222592, 4.225152, 15.935929], [5.82215, 5.757216, 1.98093], [5.640608, 5.640225, 9.91922], [5.74599, 5.730501, 17.87101], [2.535575, 2.798185, 2.070954], [2.819091, 2.81986, 9.91922], [2.651823, 2.763253, 17.857427], [1.381822, 1.436342, 4.120234], [1.410956, 1.409042, 11.903727], [1.400968, 1.411177, 20.094232], [4.210954, 1.401338, 3.920617], [4.229546, 1.409544, 11.902669], [4.103132, 1.207726, 19.822505], [1.420012, 4.279718, 4.055349], [1.410454, 4.230456, 11.903459], [1.606562, 4.35338, 20.008642], [4.248992, 4.234782, 3.881989], [4.229044, 4.230958, 11.902401], [4.403481, 4.051017, 19.589842], [5.582143, 5.630105, 5.965683], [5.639392, 5.639775, 13.886908], [2.858082, 2.841617, 5.967513], [2.820909, 2.82014, 13.886908], [3.167119, 2.881318, 21.729387], [-0.021905, 0.006277, 0.070475], [5.64, 5.64, 7.935376], [5.683838, 5.633314, 15.88634], [2.82, 2.82, 7.935376], [2.848443, 2.803804, 15.860303], [5.726293, 5.652196, 4.01918], [5.64, 5.64, 11.903064], [5.588333, 5.60549, 19.889546], [2.891059, 2.82084, 3.957414], [2.82, 2.82, 11.903064], [2.812676, 2.818271, 19.833945], [2.85596, 5.617765, 2.027232], [2.819972, 5.640013, 9.91922], [2.822249, 5.616836, 17.831036], [5.691199, 2.824978, 2.015239], [5.639964, 2.820104, 9.91922], [5.660607, 2.784162, 17.828172], [2.847219, 5.643996, 5.96882], [2.820028, 5.639987, 13.886908], [5.670885, 2.826936, 5.966641], [5.640036, 2.819896, 13.886908], [5.626106, 2.855997, 22.089278], [1.277243, 1.431385, 23.476559], [1.217792, 1.519015, 31.477529], [1.238689, 1.520017, 39.461677], [4.146704, 1.175374, 24.016209], [4.168961, 1.203436, 32.161309], [4.189783, 1.209799, 40.141423], [4.096096, 1.154815, 0.001755], [1.554161, 4.481996, 23.611108], [1.518098, 4.449644, 31.472489], [1.532442, 4.44879, 39.466209], [4.405711, 4.193355, 24.152524], [4.469268, 4.134065, 32.156269], [4.481355, 4.141142, 40.138685], [4.548785, 4.00331, 0.197897], [0.434949, 0.150598, 25.718651], [0.496498, 0.115131, 33.716461], [0.505365, 0.117768, 41.674187], [2.368215, 2.895642, 25.778387], [2.360386, 2.957779, 33.804667], [2.38338, 2.942052, 41.776393], [1.140331, 1.703936, 28.187391], [1.152603, 1.708425, 36.178998], [1.170575, 1.698036, 44.13935], [3.94283, 1.104289, 27.453754], [3.976721, 1.125192, 35.429226], [3.98783, 1.110584, 43.43481], [1.726501, 4.538913, 28.158175], [1.729163, 4.533119, 36.200264], [1.769104, 4.551793, 44.084674], [4.556735, 3.927199, 27.417137], [4.553281, 3.949887, 35.450491], [4.584602, 3.931872, 43.408331], [5.352585, 5.480194, 21.813405], [5.192493, 5.531719, 29.909871], [5.209386, 5.543181, 37.913028], [5.272356, 5.482836, 45.809659], [3.325312, 2.70921, 29.822528], [3.345498, 2.700533, 37.824822], [3.323039, 2.769253, 45.793005], [5.677831, 5.613049, 23.83044], [5.66353, 5.64654, 31.816899], [5.67834, 5.651669, 39.790465], [2.810266, 2.821232, 23.778656], [2.84353, 2.82654, 31.816899], [2.863586, 2.828274, 39.797926], [2.839672, 2.840115, 0.064621], [5.649658, 5.653214, 27.806027], [5.672942, 5.649156, 35.814745], [5.706279, 5.633094, 43.727498], [2.843327, 2.821497, 27.801027], [2.852942, 2.829156, 35.814745], [2.867835, 2.836, 43.785666], [2.860227, 5.478009, 25.766523], [2.888158, 5.474079, 33.767109], [2.903551, 5.473262, 41.738504], [5.622487, 2.653777, 25.687477], [5.631425, 2.63167, 33.766016], [5.658275, 2.638064, 41.725], [2.785526, 0.080472, 22.014883], [2.794836, 0.182585, 29.848761], [2.817726, 0.184233, 37.86238], [2.851785, 0.201496, 45.763567], [0.057229, 3.020736, 29.853412], [0.074459, 3.026641, 37.863473], [0.056599, 2.990555, 45.815273]]}}, "run_times": ["r²SCAN relaxation of a strained layer in the DFT code, 4 runs (20 atoms): 36 to 97 s each on 16 vCPUs (AMD EPYC, Intel Xeon).", "r²SCAN bands and permittivity of a strained layer in the DFT code, 2 runs (20 atoms): 131 to 208 s each on 16 vCPUs (Intel Xeon).", "r²SCAN, HSE06, dielectric-dependent hybrid and spin–orbit levels of a strained layer in the DFT code, 2 runs (20 atoms): 222 to 320 s each on 16 vCPUs (AMD EPYC, Intel Xeon).", "r²SCAN relaxation of the superlattice (120 atoms): 307 s on 16 vCPUs (Intel Xeon)."]}